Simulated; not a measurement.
{"formula": "Sr3Ag8Al3", "space_group": "C2/m", "property": "Bader charges", "method": {"name": "r²SCAN, with Bader's analysis of the density", "program": "our DFT code", "known_error": "In our tests on over 100 crystals, our DFT code's and VASP's mean charges of an element differed by 0.01 e in the median, and by about 0.3 e at most, in perchlorates, where our DFT code's match a calculation with all the electrons."}, "notes": ["Sites are numbered by element in the order of the structure's list, and are given only where an element's atoms differ by 0.05 e or more.", "A Bader charge is not an oxidation state: in a salt it's usually smaller, and in an alloy it also counts how the atoms share the space.", "Our own script averages the atoms' charges, and gives any maximum of the density on a bond between two like atoms of a non-metal or metalloid to those atoms.", "Electrons between the atoms, as in an electride, count as an atom's unless the density has a maximum there."], "values": {"mean_charges_e": {"Sr": 1.39, "Ag": -0.84, "Al": 0.86}, "charges_of_unlike_sites_e": {"Ag1": -0.76, "Ag2": -1.25, "Ag3": -0.85, "Ag4": -0.51, "Al1": 0.95, "Al2": 0.81}, "mean_basin_volumes_Å3": {"Sr": 19.2, "Ag": 26.1, "Al": 15.2}}, "structure": {"cell": {"a": 16.712, "b": 4.606, "c": 9.458, "beta": 121.08}, "sites": [["Sr", "2a", 0, 0, 0], ["Sr", "4i", 0.2975, 0, 0.3355], ["Ag", "4i", 0.1097, 0, 0.3834], ["Ag", "4i", 0.132, 0, 0.8314], ["Ag", "4i", 0.3548, 0, 0.7473], ["Ag", "4i", 0.4869, 0, 0.3089], ["Al", "2c", 0, 0, 0.5], ["Al", "4i", 0.3186, 0, 0.9943]], "relaxed_in": "r²SCAN", "starting_structure": "a calculated one from the Alexandria database"}, "ground_state": {"method": "r²SCAN", "program": "our DFT code", "energy_above_hull_meV_per_atom": 58, "magnetic_order": "none"}, "run_times": {"this_property": ["Our DFT code, r²SCAN single point with Bader charges (14 atoms, 288 k-points): 23 s on 16 vCPUs (AMD EPYC)."]}}